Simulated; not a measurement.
{"formula": "La6SbAs2Se3", "space_group": "C2/m", "property": "optical response and colour of a metal", "method": {"name": "r²SCAN+rVV10", "program": "dft", "known_error": "In our tests on 21 metals, its reflectance near 633 nm missed the measured one by 4 percentage points in the median, but by 19 to 28 in copper, TiN and AuAl₂, and in an earlier test by 38 in VN."}, "notes": ["The spectrum is that of independent particles, without local fields or spin–orbit coupling. The free electrons' damping isn't calculated, but taken as 0.1 eV. The transitions between bands are smeared by 0.1 eV, and their lifetimes, which would smooth peaks and dips, are left out.", "A reflectance is a flat surface's at normal incidence, and the colour is that of its mirror reflection in daylight. They and ε are means over polarisations. The film is free-standing and has that mean ε, and the sunlight is AM1.5G. The sphere is far smaller than the wavelength, and a value for a range is a mean over photon energy.", "r²SCAN+rVV10 misplaces the f levels of La, so the transitions from or to them are unreliable.", "The lowest plasmon is taken as the first energy at which ε₁ rises through zero with an ε₂ under 2, or under 5 if that zero is sharp. The strongest peak of energy loss can lie far higher."], "structure": {"cell": {"a": 19.06, "b": 4.381, "c": 8.756, "beta": 103.03}, "sites": [["La", "4i", 0.169, 0, 0.5785], ["La", "4i", 0.1702, 0, 0.0932], ["La", "4i", 0.4968, 0, 0.7402], ["Sb", "2a", 0, 0, 0], ["As", "4i", 0.3324, 0, 0.6655], ["Se", "2c", 0, 0, 0.5], ["Se", "4i", 0.3351, 0, 0.1669]], "relaxed_in": "r²SCAN+rVV10", "starting_structure": "a calculated one from the Alexandria database"}, "values": {"unscreened_plasma_energy_of_free_electrons_eV": 3.64, "least_unscreened_plasma_energy_over_polarisations_eV": 3.41, "polarisation_of_plasmon_and_onset": "in the direction in which the crystal conducts best", "lowest_plasmon_eV": 1.4, "interband_onset_eV": null, "width_of_clear_window_above_plasmon_eV": 0.39, "reflectance_percent": {"450 nm": 28, "550 nm": 28, "633 nm": 22, "650 nm": 20}, "permittivity_at_633_nm": {"ε1": 6.9, "ε2": 2.4}, "interband_ε2": {"0.5 eV": 7.0, "0.75 eV": 1.9, "1 eV": 0.78, "1.25 eV": 0.49, "1.5 eV": 0.43, "2 eV": 2.6, "3 eV": 5.7, "5 eV": 7.4}, "colour_CIELAB": {"L*": 59, "a*": -7, "b*": -2, "C*": 7}, "sunlight_absorbed_by_an_opaque_piece_percent": 60, "daylight_through_a_10_nm_film_percent": 59, "width_of_hyperbolic_range_eV": 0.0, "absorption_of_a_small_sphere_in_water_um2_per_um3": {"400 to 700 nm": 9.8, "700 to 1350 nm": 20}, "mean_interband_ε2_from_800_to_2500_nm": 1.5}, "ground_state": {"method": "r²SCAN+rVV10", "program": "dft", "energy_above_hull_meV_per_atom": 13, "magnetic_order": "none"}, "notes_on_the_results": {"notes": ["The free electrons' plasma energy is 3.64 eV (3.9 at 7° from a, 3.6 along b and 3.4 nearly perpendicular to the ab plane). The plasmon is given for light polarised in the direction in which the crystal conducts best. With the transitions between bands, the lowest plasmon lies at 1.40 eV, where that polarisation's ε₁ rises through zero and ε₂, with the free electrons' part, is 0.87.", "Up to 8 eV, the mean ε₂ of the transitions between bands has a local peak of 8.5 at 4.4 eV. For light polarised in the direction in which the crystal conducts best, the ε₂ of the transitions between bands is already over 1 at 0.3 eV, the lowest energy that is looked at, so no onset is given. But it falls under 1 higher up. Counting only energies below 5 eV, it stays there longest from 0.79 eV, and that stretch ends at 1.79 eV. It stays under 1 from the plasmon up to 1.79 eV, which is a clear window of 0.39 eV.", "Between 0.5 and 5 eV, a small sphere of it in water absorbs with its most prominent peak at 1.22 eV, where its cross-section for each volume is 106 μm² per μm³ and ε is −3.5 + 1.2i. The sphere's plasmon needs ε₁ near −3.5 and a small ε₂.", "From 6.53 eV to 6.81 eV, ε₁ is negative for one polarisation and positive for another. But to count as hyperbolic it has to be larger in size than ε₂ in both, and no such range is 0.05 eV wide. Within that stretch it comes nearest at 6.71 eV, where ε is −1.1 + 8.6i at 49° from a and 1.1 + 8.3i at 36° from c."]}, "run_times": {"this_property": ["r²SCAN+rVV10 single point with independent-particle optics (12 atoms, 200 k-points, 100-point k-mesh for the optics, 250 bands, k·p interpolation between the k-points): 2.4 min on 16 vCPUs (AMD EPYC)."]}}